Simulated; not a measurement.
{"formula": "NaCoAsCl6", "space_group": "P312", "property": "refractive index and optical absorption", "method": {"name": "r²SCAN+U by independent particles, moved to HSE06's gap, without excitons, local fields, phonons or spin–orbit coupling", "program": "dft", "known_error": "We have no test on magnets, and in our tests on 54 other crystals with direct gaps over 1.2 eV, it missed the refractive index measured below the gap by 3% on average."}, "notes": ["In a magnet one shift for all transitions is crude, and those within an ion's own shell, which colour many such crystals, are missing.", "The onsets share the error of HSE06's gap. In our tests on 44 magnetic insulators of 3d metals, HSE06 missed the measured gap, mostly an edge of absorption, by 0.7 eV on average, and was usually too wide.", "The remaining notes are on the crystal's structure and ground state.", "In our tests on five chlorides and bromides, the gap in r²SCAN with a U was up to 1.5 eV too narrow.", "r²SCAN+U can choose the wrong magnetic order, or give one to a crystal that really has none."], "caution": "Some of these results are doubtful; see the notes after them.", "structure": {"cell": {"a": 6.379, "c": 6.124}, "sites": [["Na", "1a", 0, 0, 0], ["Co", "1d", "1/3", "2/3", 0.5], ["As", "1f", "2/3", "1/3", 0.5], ["Cl", "6l", 0.0058, 0.3608, 0.7278]], "relaxed_in": "r²SCAN+U (U = 2.3 eV on Co)", "starting_structure": "a calculated one from the Alexandria database"}, "values": {"refractive_index_at_long_wavelengths": 1.99, "electronic_permittivity": 3.95, "refractive_index_at_589_nm": 2.06, "refractive_index_at_589_nm_by_polarisation": {"across c": 2.08, "along c": 2.01}, "birefringence_at_long_wavelengths": 0.063, "birefringence_at_589_nm": 0.075, "abbe_number": 18, "onset_of_direct_absorption_at_1_per_μm_eV": 3.7, "onset_above_band_gap_eV": 0.0, "onset_of_direct_absorption_at_10_per_μm_eV": 3.77, "direct_absorption_at_589_nm_per_μm": 0, "efficiency_of_an_ideal_solar_cell_0.5_μm_thick_by_direct_absorption_percent": 0.5}, "ground_state": {"method": "r²SCAN+U", "program": "dft", "energy_above_hull_meV_per_atom": 59, "magnetic_order": "antiferromagnetic", "kind_of_order_is_decided_in_this_method": false}, "notes_on_the_results": {"notes": ["Every transition is moved up by 0.89 eV, which makes the least direct gap 3.70 eV, as in HSE06. That is also its band gap.", "The transition across r²SCAN+U's least direct gap is weak: its Kane energy 2|p|²/m is 0.17 eV, as a mean over polarisations (0.26 across c and 0.00 along c). The first transition at that point whose mean Kane energy is 1 eV or more lies 1.18 eV higher. But absorption is strong just above that gap, so the transition across the least direct gap doesn't describe the edge.", "Some polarisation reaches 1 per μm at 3.70 eV, but from 4.05 to 4.35 eV none does, and only at 4.36 eV do they all. By axis, it is first reached at 3.70 eV across c and 4.35 eV along c. In between, the strongest absorption falls back to 0.04 per μm, at 4.30 eV.", "Up to 11 eV, the mean ε₂, smoothed by 0.1 eV, has peaks of 0.69 at 3.8 eV, 7.3 at 5.0 eV and 7.5 at 6.7 eV.", "A weaker band lies below the main absorption, and the onset at 1 per μm may be either's.", "The remaining notes are on the crystal's structure and ground state.", "The magnetic order is undecided, since the lowest states are too close to rank with confidence.", "The gap depends on the order: in r²SCAN+U and on the same k-points, another state, with a net moment of 3.0 μB per formula unit, has a gap that is 0.07 eV narrower."]}, "run_times": {"this_property": ["HSE06 single point with band energies (18 atoms, 32 k-points, bands at 2 k-points, spin-polarised): 60 s on 16 vCPUs (AMD EPYC).", "r²SCAN+U single point with independent-particle optics (18 atoms, 108 k-points, 173 bands, k·p interpolation between the k-points, spin-polarised): 34 s on 16 vCPUs (AMD EPYC).", "r²SCAN+U single point with independent-particle optics (18 atoms, 108 k-points, 1 k-point for the optics, 46 empty bands, spin-polarised): 31 s on 16 vCPUs (AMD EPYC).", "Together these used 33 vCPU-minutes."]}}